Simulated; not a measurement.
{"formula": "La2AgCuO2Te2", "space_group": "P-4m2", "property": "elastic stiffness", "method": {"name": "r²SCAN, from the stresses under strains of about 1% with the atoms relaxed, at 0 K", "program": "dft", "known_error": "In our tests of r²SCAN on semiconductors and insulators without moments, the bulk modulus was typically 6% from the measured one (167 crystals), and the shear modulus 4%, mostly too high (57)."}, "notes": ["The constants are the independent ones, in Voigt's notation, with x along a and y in the plane of a and b.", "The first three moduli are a polycrystal's, as Hill's means of Reuss's and Voigt's bounds, and they give the sound speeds and the Debye temperature. The hydrostatic bulk modulus is a single crystal's, in the limit of zero pressure. The minimum conductivity is Cahill's estimate of what vibrations alone would carry in the same solid fully disordered, at high temperature, and isn't the crystal's.", "An elastically stable crystal can still have unstable vibrations.", "The values leave out spin–orbit coupling.", "The remaining notes are on the crystal's structure and ground state.", "r²SCAN puts Cu's and Ag's filled d levels too high, so such a compound's gap is typically 0.6 to 1.1 eV too narrow, and can close.", "With spin–orbit coupling a gap in r²SCAN is usually too narrow, so it needn't be nearer the real one than the gap without."], "caution": "Some of these results are doubtful; see the notes after them.", "values": {"bulk_modulus_GPa": 69.5, "shear_modulus_GPa": 16.8, "young_modulus_GPa": 46.8, "poisson_ratio": 0.39, "elastically_stable": true, "elastic_constants_GPa": {"C11": 137, "C12": 45.9, "C13": 48.9, "C33": 81.6, "C44": 4.8, "C66": 38.5}, "density_g_per_cm3": 7.11, "hydrostatic_bulk_modulus_GPa": 67.5, "bulk_modulus_bounds_GPa": [67.5, 71.5], "shear_modulus_bounds_GPa": [9.9, 23.8], "universal_anisotropy_index": 7.1, "bulk_over_shear_modulus": 4.13, "young_moduli_along_x_y_z_GPa": [106, 106, 55.5], "linear_compressibilities_along_x_y_z_per_TPa": [3.21, 3.21, 8.4], "longitudinal_sound_speed_km_per_s": 3.6, "transverse_sound_speed_km_per_s": 1.54, "mean_sound_speed_km_per_s": 1.74, "debye_temperature_K": 186, "minimum_lattice_thermal_conductivity_W_per_m_K": 0.48}, "structure": {"cell": {"a": 4.21, "c": 9.703}, "sites": [["Ag", "1a", 0, 0, 0], ["La", "2g", 0, 0.5, 0.3793], ["Cu", "1b", 0.5, 0.5, 0], ["O", "1c", 0.5, 0.5, 0.5], ["O", "1d", 0, 0, 0.5], ["Te", "2g", 0, 0.5, 0.8127]], "relaxed_in": "r²SCAN", "starting_structure": "a calculated one from the Open Quantum Materials Database"}, "ground_state": {"method": "r²SCAN", "program": "dft", "energy_above_hull_meV_per_atom": 29, "magnetic_order": "none"}, "notes_on_the_results": {"notes": ["The crystal is so anisotropic that its polycrystal's shear modulus, and what follows from that, is only a rough guide."]}, "run_times": {"this_property": ["r²SCAN relaxation in a fixed cell for the elastic constants, 5 runs (8 atoms, 100 k-points): from 23 s (3 steps) to 54 s (6 steps) on 4 vCPUs (AMD EPYC), summing to 3.0 min."]}}